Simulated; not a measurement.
{"formula": "BaLaAuS3", "space_group": "Pnma", "property": "Mössbauer parameters", "of": {"nucleus": "197Au"}, "method": {"name": "r²SCAN+rVV10", "program": "dft", "known_error": "Those of linear gold(I) were 11 to 38% too small, and those of square-planar gold(III) up to 1.9 mm/s off, most of all where the measured one is near zero."}, "notes": ["Spin–orbit coupling is left out, which can move the gradients at and beside Au. In our tests it moved some heavy elements' by next to nothing, and Bi's in Bi₂Se₃ by over half.", "The remaining notes are on the crystal's structure and ground state.", "The gap in r²SCAN+rVV10 is typically 20 to 30% too narrow, by our tests."], "structure": {"cell": {"a": 10.695, "b": 4.205, "c": 13.652}, "sites": [["Ba", "4c", 0.2409, 0.25, 0.003], ["La", "4c", 0.4952, 0.25, 0.7537], ["Au", "4c", 0.2544, 0.25, 0.284], ["S", "4c", 0.0679, 0.25, 0.393], ["S", "4c", 0.247, 0.25, 0.6713], ["S", "4c", 0.4457, 0.25, 0.3885]], "relaxed_in": "r²SCAN+rVV10", "starting_structure": "a calculated one from the Open Quantum Materials Database"}, "values": {"sites": {"Au": {"isomer_shift_mm_per_s": null, "quadrupole_splitting_mm_per_s": -1.44, "Vzz_1e21_V_per_m2": -12.6, "asymmetry": 0.72, "Vzz_axis": "along a"}}}, "ground_state": {"method": "r²SCAN+rVV10", "program": "dft", "energy_above_hull_meV_per_atom": 27, "magnetic_order": "none"}, "notes_on_the_results": {"notes": ["The parameters are for atoms at rest. Velocities are for the γ ray of 77.3 keV. The splitting has the sign of eQVzz, for the ground level's tabulated quadrupole moment Q of +547 mb (Stone, IAEA, INDC(NDS)-0833, 2021).", "At Au the isomer shift comes out as −1.19 mm/s.", "By Löwdin's projections in the DFT code, Au's d orbitals hold 9.68 electrons, and dxy + dx²−y² − (dxz + dyz)/2 − dz² is +0.03, with z along the axis of Vzz. These counts move charge from anions to cations, so they compare only between sites with like neighbours, and to about 0.03 electron. A positive imbalance makes Vzz more positive, but uneven p orbitals, which aren't counted, often outweigh it.", "The isomer shift is against a source in Pt, from the density at the nucleus by a straight line that is fitted to the measured shifts of 12 sites. It misses those by nearly a fifth of their range, so the shift isn't given as a value."]}, "run_times": {"this_property": ["r²SCAN+rVV10 single point with electric field gradients (24 atoms, 72 k-points): 55 s on 4 vCPUs (Intel Xeon).", "r²SCAN+rVV10 single point (24 atoms, 72 k-points): 24 s on 16 vCPUs (AMD EPYC).", "Together these used 10 vCPU-minutes."]}}